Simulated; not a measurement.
{"formula": "Na2HgO2", "space_group": "I4/mmm", "property": "point defect", "of": {"defect": "N on O's site"}, "method": {"name": "r²SCAN supercell at one k-point, searched from several starting structures in PBEsol, corrected for its size, and set against HSE06's band edges", "program": "VASP 6.6.1, with our DFT code for the band edges and the permittivity, and pydefect 0.10.1 for the correction", "known_error": "Twenty-four acceptors' levels were 0.26 eV from measured ones on average, and mostly too deep; formation energies were 0.5 eV off for Schottky and Frenkel pairs, nearly all in halides, and a like calculation of neutral oxygen vacancies was 0.8 eV off."}, "notes": ["Charges from +3 to −1 were calculated, in a supercell of 60 atoms whose images lie 9.8 Å apart. There, at one mean-value k-point, away from Γ, VASP relaxed 21 defect structures with PBEsol, and then, with r²SCAN, the best at each charge that the defect held. A relaxation stops, often at its first step in the second functional, once it is predicted to gain under 4 meV more in the first or 8 meV in the second, and that gain is counted. One that runs out of steps may have up to 50 meV left. The size correction (after Kumagai and Oba) uses a static permittivity of 5.8 to 7.3 by axis.", "N₂ and O₂ are taken as no richer than at 1000 K and 1 bar, and all else is at 0 K.", "The remaining notes are on the crystal's structure and ground state.", "The gap in r²SCAN is typically 20 to 30% too narrow, by our tests."], "caution": "Some of these results are doubtful; see the notes after them.", "values": {"host_band_gap_eV": 2.96, "stable_charges": [2, 1, 0, -1], "transition_levels": [{"charges": "+2/+1", "above_valence_band_eV": 0.57, "below_conduction_band_eV": 2.39}, {"charges": "+1/0", "above_valence_band_eV": 0.81, "below_conduction_band_eV": 2.15}, {"charges": "0/-1", "above_valence_band_eV": 2.44, "below_conduction_band_eV": 0.52}], "formation_energy_with_fermi_level_at_valence_band_top_eV": {"+2": 2.04, "+1": 2.6, "0": 3.42, "-1": 5.85}, "formation_energy_with_fermi_level_in_mid_gap_eV": 3.42, "growth_for_these_energies": {"favours_the_defect": "most", "chemical_potentials_from_elements_at_0_K_eV": {"N": -1.03, "O": -1.97}, "in_equilibrium_with": ["elemental Hg", "N₂ gas at 1000 K and 1 bar", "solid Na₂O from the Materials Project"]}, "unpaired_electrons": {"+2": 1, "+1": 2, "0": 1, "-1": 0}, "capture_of_a_carrier": {"charge_before": -1, "captures": "hole", "zero_phonon_line_eV": 2.44, "relaxation_energy_eV": 0.51, "mean_phonon_energy_meV": 47, "huang_rhys_factor": 10.7, "classical_barrier_to_nonradiative_capture_eV": 1.84, "emission_peak_if_radiative_eV": 1.93, "emission_width_at_300_K_eV": 0.43}}, "structure": {"cell": {"a": 3.388, "c": 13.296}, "sites": [["Na", "4e", 0, 0, 0.3229], ["Hg", "2a", 0, 0, 0], ["O", "4e", 0, 0, 0.1487]], "relaxed_in": "r²SCAN", "starting_structure": "a measured one from the Crystallography Open Database"}, "ground_state": {"method": "r²SCAN", "program": "our DFT code", "energy_above_hull_meV_per_atom": 0, "magnetic_order": "none"}, "notes_on_the_results": {"notes": ["Aligned by the mean electrostatic potential, HSE06's valence-band top lies 0.75 eV below r²SCAN's, and its conduction-band bottom 0.11 eV above r²SCAN's, whose gap is 2.09 eV with the supercell's settings. These values leave out spin–orbit coupling, which narrows the ground state's gap by 0.09 eV. Unless it is said below, a deep level stays put while those edges move, so its depth changes by that edge's shift.", "At a charge of −1, it has 1 Hg at 1.97 Å and 5 Na at 2.37 to 2.45 Å, where O had 1 Hg at 1.98 Å and 5 Na at 2.32 to 2.43 Å. At a charge of 0, with one unpaired electron and 80% of the atoms' spin on one N, it has 1 Hg at 1.99 Å and 5 Na at 2.41 to 2.50 Å, where O had 1 Hg at 1.98 Å and 5 Na at 2.32 to 2.43 Å. At a charge of +1, with two unpaired electrons and 78% of the atoms' spin on one N and two O, it has 1 O at 1.32 Å, 1 Hg at 2.10 Å and 3 Na at 2.47 to 2.59 Å, where O had 1 Hg at 1.98 Å and 5 Na at 2.32 to 2.43 Å (of which 2 Na are now 2.80 Å away), and lies 0.4 Å off the site, and one O atom has moved 1.7 Å towards the defect's site. At a charge of +2, with one unpaired electron and 65% of the atoms' spin on one N, it has 1 O at 1.37 Å, 1 Hg at 2.09 Å and 2 Na at 2.48 to 2.52 Å, where O had 1 Hg at 1.98 Å and 5 Na at 2.32 to 2.43 Å (of which 3 Na are now 2.58 to 3.04 Å away), and lies 0.6 Å off the site, and one O atom has moved 1.4 Å towards the defect's site.", "At a charge of −1 the defect can capture a hole from the valence-band top, which frees 2.44 eV. The atoms then move, by 1.9 amu^½ Å in mass-weighted distance, and give 0.51 eV to phonons, so the emission peaks at 1.93 eV. Of that relaxation, 0.24 eV is the correction for the cell's size, mostly for the ions' polarisation beyond it. The motion and its forces are only those within the cell. By the forces that set off that motion, the phonons' mean energy is 47 meV, and so the Huang–Rhys factor is 11. That makes the band 0.36 eV wide at half its height in the cold, and 0.43 eV at 300 K. The two states' parabolas cross 1.8 eV up, which is the classical barrier to capture without light. Any error in HSE06's gap passes into these energies. Stiff modes rule the phonons' mean energy, so the Huang–Rhys factor is a lower bound. The hole is taken from its band's edge, though by this method it first traps itself in this crystal, by perhaps 0.25 eV, which would lower the zero-phonon line by as much. In our tests in GaN, this method's emission peaks were 0.15 to 0.9 eV too low.", "These numbers aren't settled, and are only for information. With the Fermi level at the valence-band top, the formation energy came out at 4.38 eV at a charge of +3.", "The level (+2/+1) lies inside r²SCAN's own valence band, and would leave the gap if it moved with that edge to HSE06's. Each charge's spin was chosen at a k-point that splits degenerate levels, and in PBEsol unless another came close there, so a higher one may be the true one. Only the nearest neighbours are listed, so longer bonds may be left out. HSE06 often makes so wide a gap too narrow, by a few tenths of an eV or, in the widest, by over 2 eV, so levels may lie further from one edge or both than is given, and one just inside the true gap may be missed. The edges' error also passes into the formation energies of charged states, and of those with a shallow or localised carrier.", "The remaining notes are on the crystal's structure and ground state.", "Learned potentials relaxed some other structures of this formula and put them higher, and DFT didn't calculate them, so one may still be lower."]}, "run_times": {"this_property": ["Our DFT code, r²SCAN single point (5 atoms, 147 k-points): 3 s on 4 vCPUs (AMD EPYC).", "Our DFT code, HSE06 single point with band energies, 2 runs (5 atoms, 147 k-points): 14 s (bands at 1 k-point) and 19 s (bands at 2 k-points) on 16 vCPUs (AMD EPYC).", "Our DFT code, r²SCAN single point with band energies (5 atoms, 243 k-points, bands at 4 k-points): 5 s on 4 vCPUs (AMD EPYC).", "Our DFT code, r²SCAN DFPT Γ-point phonons, permittivity and Born charges with their ground state (5 atoms, 243 k-points, further k-points of its own for the field's response): 24 s on 4 vCPUs (AMD EPYC).", "pydefect, finite-size charge corrections, 23 runs: 2 to 3 s each on 4 vCPUs (AMD EPYC), summing to 62 s.", "Its runs, timed or not, include those on the perfect crystal, and any on an element, but not those behind its hull of competing phases."]}}